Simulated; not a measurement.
{"formula": "CsMgH3", "space_group": "R-3m", "property": "point defect", "of": {"defect": "Ba on Cs's site", "site": ["Cs", "6c", 0, 0, 0.2132]}, "method": {"name": "HSE06 supercell at one k-point, with the atoms held where r²SCAN left them after a search in PBEsol, and corrected for its size", "program": "VASP 6.6.1, with our DFT code for the band gap and the permittivities, and pydefect 0.10.1 for the correction"}, "notes": ["Charges from +1 to −1 were calculated, in a supercell of 60 atoms whose images lie 10.3 Å apart. There, at one mean-value k-point, away from Γ, VASP relaxed twelve defect structures with PBEsol, and then, with r²SCAN, the best at each charge that the defect held. A relaxation stops, often at its first step in the second functional, once it is predicted to gain under 4 meV more in the first or 8 meV in the second, and that gain is counted. One that runs out of steps may have up to 50 meV left. The size correction (after Kumagai and Oba) uses a static permittivity of 7.9. Of two sites it is on the one that is lowest at a charge of +1, by 0.05 eV in PBEsol. Its other charges were started only there, and on another site its levels may differ.", "Only the nearest neighbours are listed, so longer bonds may be left out.", "The remaining notes are on the crystal's structure and ground state.", "The measured crystal that matches it was made under high pressure, and may be only metastable at normal pressure.", "The gap in r²SCAN is typically 20 to 30% too narrow, by our tests."], "caution": "Some of these results are doubtful; see the notes after them.", "structure": {"cell": {"a": 6.232, "c": 22.249}, "sites": [["Cs", "3a", 0, 0, 0], ["Cs", "6c", 0, 0, 0.2132], ["Mg", "3b", 0, 0, 0.5], ["Mg", "6c", 0, 0, 0.3791], ["H", "9e", 0.5, 0, 0], ["H", "18h", 0.1362, 0.8638, 0.5591]], "relaxed_in": "r²SCAN", "starting_structure": "a measured one, of the deuterated compound, from the Crystallography Open Database"}, "values": {"host_band_gap_eV": 3.67, "stable_charges": [1, 0], "further_charges_may_be_stable": true, "transition_levels": [{"charges": "+1/0", "above_valence_band_eV": 3.59, "below_conduction_band_eV": 0.09, "kind": "shallow donor"}]}, "ground_state": {"method": "r²SCAN", "program": "our DFT code", "energy_above_hull_meV_per_atom": 0, "magnetic_order": "none"}, "notes_on_the_results": {"notes": ["VASP then ran HSE06 on two of the defect's structures and on the perfect cell, with the atoms held. Those are the states that were stable in r²SCAN or might become so, and the hybrid hasn't tested any other charge. The valence-band top is the perfect cell's highest level, moved by r²SCAN's step from its k-point to the true top, and the gap of 3.7 eV is HSE06's by our DFT code.", "As the Fermi level rises through the gap, the defect's charge goes from +1 to 0. (+1/0) is shallow: no deeper state of its electron was found, and a hydrogen-like model with a calculated band mass of 0.4 free-electron masses binds it by roughly 0.087 eV. No negative state was found to be stable in the gap (but no starting structure put a second electron into the first one's distortion).", "Counting from the valence-band top, the study from r²SCAN's energies, in the same gap, has (+1/0) at 3.59 eV. That study's energy at a charge of 0 isn't plain r²SCAN's, whose self-interaction tends to spread a carrier. The trapped electron's energy is taken from its orbital, as calculated in the same structure without that carrier. Not all of that study's levels are settled.", "At a charge of +1, it has 12 H at 2.91 to 3.16 Å and 4 Mg at 3.57 to 3.69 Å, where Cs had 12 H at 3.15 to 3.22 Å and 4 Mg at 3.69 to 3.74 Å.", "A shallow level's depth isn't the hybrid's own, since the model takes its mass and permittivity from the study in r²SCAN. HSE06 often makes so wide a gap too narrow, by a few tenths of an eV or, in the widest, by over 2 eV, so levels may lie further from one edge or both than is given, and one just inside the true gap may be missed.", "Another form of this crystal is 3 meV per atom lower, so this one may be unstable to a distortion that this supercell can't hold."], "on_the_method": {"known_error": "Twenty donors' levels were 0.13 eV from measured ones on average, but the eight deeper than 0.1 eV were 0.3 off and the worst 1.2."}}, "run_times": {"this_property": ["Our DFT code, r²SCAN single point (15 atoms, 49 k-points): 6 s on 4 vCPUs (Intel Xeon).", "Our DFT code, HSE06 single point with band energies (15 atoms, 25 k-points, bands at 2 k-points): 21 s on 16 vCPUs (AMD EPYC).", "Our DFT code, r²SCAN single point with band energies (15 atoms, 108 k-points, bands at 4 k-points): 10 s on 4 vCPUs (Intel Xeon).", "Our DFT code, r²SCAN DFPT Γ-point phonons, permittivity and Born charges with their ground state (15 atoms, 49 k-points, further k-points of its own for the field's response): 17 s on 16 vCPUs (AMD EPYC).", "pydefect, finite-size charge corrections, 19 runs: 2 to 4 s each on 4 vCPUs, summing to 44 s.", "Its runs, timed or not, include those on the perfect crystal, and the semilocal search for the defect's structures."]}}